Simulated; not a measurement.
{"series": "Ions by the loss of CO from FeFₙ(CO), in the gas", "what_changes": "the number of F ligands, n", "about": "These values are gathered from the members' own records, and the series may have further members that aren't given here. A pair of members is compared in the methods that have both. The methods disagree on it if two put it in opposite orders, each by more than any stated margin, and it's otherwise too close to tell if one is within that margin. Signs are counted likewise. A percentage is null where the mean size is within the margin. Agreement between methods doesn't show that they're right.", "quantities": [{"quantity": "the threshold at 0 K of dissociative ionisation, in eV", "methods_and_checks": ["A threshold is the least energy that an electron has to bring for the parts at rest, with no barrier or resonance calculated, and a negative one means that the step gives out energy. Single points in PySCF, in a triple-zeta basis with diffuse functions (quadruple zeta for CCSD(T)), on ωB97X-D3(BJ) structures, with a shared spin–orbit shift and, unless the value is vertical, zero-point energy. A member may never have been made. Each ion has the lowest form that any start reached. Other isomers weren't searched for, and may lie lower. The check that follows covers only the members that are marked as within it. On 16 measured thresholds of dissociative ionisation (of halomethanes, three hydrides and three carbonyls), ωB97M-V is off by a mean of 0.25 eV (2.1%), which passes the limit of 3% that was set beforehand, as do its trends."], "members": [{"member": "e⁻ + Fe(CO) → Fe⁺ + CO + 2 e⁻", "note": "The methods disagree on the spin of Fe(CO): in CCSD(T) the triplet, at the anion's structure, is 0.06 eV below the relaxed quintet that is given, in electronic energy. The methods disagree on the spin of Fe(CO): the triplet is lower in ωB97M-V, by up to 0.18 eV. The relaxed Fe(CO) is taken as the quintet in every method. The methods disagree on the spin of Fe⁺: the quartet is lower in ωB97M-V, by up to 0.13 eV. The relaxed Fe⁺ is taken as the sextet in every method. Its own record has more doubts.", "ωB97M-V": 7.97, "PBE0-D3(BJ)": 8.22, "r²SCAN-D4": 8.9, "B2GP-PLYP-D3(BJ)": 8.11, "CCSD(T)": 7.96}, {"member": "e⁻ + FeF(CO) → FeF⁺ + CO + 2 e⁻", "note": "In the reference determinant of B2GP-PLYP-D3(BJ), FeF(CO) is a mixture of spins (⟨S²⟩ is 4.07, against 3.75 for a pure quartet), which makes B2GP-PLYP-D3(BJ) less sure.", "ωB97M-V": 9.29, "PBE0-D3(BJ)": 9.63, "r²SCAN-D4": 10.16, "B2GP-PLYP-D3(BJ)": 9.69, "CCSD(T)": 9.46}, {"member": "e⁻ + FeF2(CO) → FeF2⁺ + CO + 2 e⁻", "ωB97M-V": 11.38, "PBE0-D3(BJ)": 11.23, "r²SCAN-D4": 11.0, "B2GP-PLYP-D3(BJ)": 11.39, "CCSD(T)": 11.16}], "agreement": {"margin": 0.05, "all methods": {"on_each_member's_sign": {"agree": 3, "disagree": 0}, "on_each_pair's_order": {"agree": 3, "disagree": 0}}, "PBE0-D3(BJ) against ωB97M-V": {"on_each_member's_sign": {"agree": 3, "disagree": 0}, "on_each_pair's_order": {"agree": 3, "disagree": 0}, "mean_difference": 0.147, "mean_absolute_difference_as_percent_of_the_mean_size": 2.6, "mean_absolute_difference_in_changes_between_members_as_percent_of_their_mean_size": 14.4}, "r²SCAN-D4 against ωB97M-V": {"on_each_member's_sign": {"agree": 3, "disagree": 0}, "on_each_pair's_order": {"agree": 3, "disagree": 0}, "mean_difference": 0.473, "mean_absolute_difference_as_percent_of_the_mean_size": 7.6, "mean_absolute_difference_in_changes_between_members_as_percent_of_their_mean_size": 38.4}, "B2GP-PLYP-D3(BJ) against ωB97M-V": {"on_each_member's_sign": {"agree": 3, "disagree": 0}, "on_each_pair's_order": {"agree": 3, "disagree": 0}, "mean_difference": 0.183, "mean_absolute_difference_as_percent_of_the_mean_size": 1.9, "mean_absolute_difference_in_changes_between_members_as_percent_of_their_mean_size": 11.4}, "CCSD(T) against ωB97M-V": {"on_each_member's_sign": {"agree": 3, "disagree": 0}, "on_each_pair's_order": {"agree": 3, "disagree": 0}, "mean_difference": -0.02, "mean_absolute_difference_as_percent_of_the_mean_size": 1.4, "mean_absolute_difference_in_changes_between_members_as_percent_of_their_mean_size": 11.4}}}, {"quantity": "the threshold at 0 K of dissociative attachment, with the electron on what remains, in eV", "methods_and_checks": ["A threshold is the least energy that an electron has to bring for the parts at rest, with no barrier or resonance calculated, and a negative one means that the step gives out energy. Single points in PySCF, in a triple-zeta basis with diffuse functions (quadruple zeta for CCSD(T)), on ωB97X-D3(BJ) structures, with a shared spin–orbit shift and, unless the value is vertical, zero-point energy. A member may never have been made. Each ion has the lowest form that any start reached. Other isomers weren't searched for, and may lie lower. Thresholds of attachment aren't checked against measurements."], "members": [{"member": "e⁻ + Fe(CO) → Fe⁻ + CO", "note": "The methods disagree on the spin of Fe(CO): in CCSD(T) the triplet, at the anion's structure, is 0.06 eV below the relaxed quintet that is given, in electronic energy. The methods disagree on the spin of Fe(CO): the triplet is lower in ωB97M-V, by up to 0.18 eV. The relaxed Fe(CO) is taken as the quintet in every method. ωB97M-V is 0.36 eV from CCSD(T) for this value, so the main value is unsure.", "ωB97M-V": -0.21, "PBE0-D3(BJ)": 0.32, "r²SCAN-D4": 0.7, "B2GP-PLYP-D3(BJ)": 0.25, "CCSD(T)": 0.15}, {"member": "e⁻ + FeF(CO) → FeF⁻ + CO", "note": "In the reference determinant of B2GP-PLYP-D3(BJ), FeF(CO) is a mixture of spins (⟨S²⟩ is 4.07, against 3.75 for a pure quartet), which makes B2GP-PLYP-D3(BJ) less sure.", "ωB97M-V": -0.32, "PBE0-D3(BJ)": 0.07, "r²SCAN-D4": 0.46, "B2GP-PLYP-D3(BJ)": 0.15, "CCSD(T)": -0.22}, {"member": "e⁻ + FeF2(CO) → FeF2⁻ + CO", "note": "In the reference determinant of CCSD(T), FeF2⁻ is a mixture of spins (⟨S²⟩ is 4.22, against 3.75 for a pure quartet), which makes CCSD(T) and B2GP-PLYP-D3(BJ) less sure.", "ωB97M-V": -1.08, "PBE0-D3(BJ)": -0.88, "r²SCAN-D4": -0.91, "B2GP-PLYP-D3(BJ)": -0.8, "CCSD(T)": -0.93}], "agreement": {"margin": 0.05, "all methods": {"on_each_member's_sign": {"agree": 1, "disagree": 2}, "on_each_pair's_order": {"agree": 3, "disagree": 0}}, "PBE0-D3(BJ) against ωB97M-V": {"on_each_member's_sign": {"agree": 1, "disagree": 2}, "on_each_pair's_order": {"agree": 3, "disagree": 0}, "mean_difference": 0.373, "mean_absolute_difference_as_percent_of_the_mean_size": 69.6, "mean_absolute_difference_in_changes_between_members_as_percent_of_their_mean_size": 37.9}, "r²SCAN-D4 against ωB97M-V": {"on_each_member's_sign": {"agree": 1, "disagree": 2}, "on_each_pair's_order": {"agree": 3, "disagree": 0}, "mean_difference": 0.62, "mean_absolute_difference_as_percent_of_the_mean_size": 115.5, "mean_absolute_difference_in_changes_between_members_as_percent_of_their_mean_size": 85.1}, "B2GP-PLYP-D3(BJ) against ωB97M-V": {"on_each_member's_sign": {"agree": 1, "disagree": 2}, "on_each_pair's_order": {"agree": 3, "disagree": 0}, "mean_difference": 0.403, "mean_absolute_difference_as_percent_of_the_mean_size": 75.2, "mean_absolute_difference_in_changes_between_members_as_percent_of_their_mean_size": 21.8}, "CCSD(T) against ωB97M-V": {"on_each_member's_sign": {"agree": 2, "disagree": 1}, "on_each_pair's_order": {"agree": 3, "disagree": 0}, "mean_difference": 0.203, "mean_absolute_difference_as_percent_of_the_mean_size": 37.9, "mean_absolute_difference_in_changes_between_members_as_percent_of_their_mean_size": 29.9}}}]}